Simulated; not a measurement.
{"formula": "Co2HfSn", "space_group": "Fm-3m", "property": "vacancy", "of": {"defect": "Co vacancy", "charge": 0}, "method": {"name": "r²SCAN supercell, relaxed in a fixed cell", "program": "dft", "known_error": "In 25 pure metals the vacancy's energy was 0.3 eV from the measured one on average and up to 1.1 eV off; no alloy or metallic compound was checked, and of magnetic compounds only two oxides, whose O vacancies were 0.3 and 0.9 eV too high."}, "notes": ["It is in a ferromagnetic supercell of 64 atoms that repeats every 10.8 Å.", "In the compound the chemical potential of Co is at most its element's, and wherever it is lower, the vacancy costs less by as much.", "The values leave out spin–orbit coupling.", "The remaining notes are on the crystal's structure and ground state.", "r²SCAN can give a metal moments that are too large, or that the real one lacks, and can choose the wrong order."], "structure": {"cell": {"a": 6.221}, "sites": [["Co", "8c", 0.25, 0.25, 0.25], ["Hf", "4a", 0, 0, 0], ["Sn", "4b", 0.5, 0.5, 0.5]], "relaxed_in": "r²SCAN", "starting_structure": "a measured one from the Crystallography Open Database"}, "values": {"formation_energy_with_its_atom_put_in_its_element_eV": 0.8, "the_same_with_no_atom_moved_eV": 0.98, "element_as": "ferromagnetic fcc Co (space group Fm-3m, lower in r²SCAN than its usual form)", "change_of_net_moment_muB": -2.9}, "ground_state": {"method": "r²SCAN", "program": "dft", "energy_above_hull_meV_per_atom": 0, "magnetic_order": "ferromagnetic"}, "notes_on_the_results": {"notes": ["Relaxing moves the nearest atoms: 4 Hf by 0.08 Å inwards; 4 Sn by 0.03 Å inwards; 6 Co by 0.02 Å outwards.", "A learned potential (PET-OMat) gave DFT its first guess, and found no other low minimum by pushing the atoms around this vacancy."]}, "run_times": {"this_property": ["The learned potential PET-OMat, relaxations of a supercell with a vacancy (63 atoms, 1 defect position): 28 s on 16 vCPUs (AMD EPYC).", "r²SCAN relaxation in a fixed cell, 2 runs (3×3×3 k-mesh, spin-polarised, 3 steps): 48 s (64 atoms) and 75 s (63 atoms) on 16 vCPUs (Intel Xeon).", "r²SCAN single point, 2 runs (4 atoms, spin-polarised): 4 s (432 k-points) and 9 s (3,456 k-points) on 4 vCPUs.", "r²SCAN single point (63 atoms, 3×3×3 k-mesh, spin-polarised): 71 s on 16 vCPUs (AMD EPYC).", "r²SCAN single point (63 atoms, 6×6×6 k-mesh, spin-polarised): 3.9 min on 16 vCPUs (AMD EPYC).", "Together these used 2.0 vCPU-hours.", "Its runs, timed or not, include those on the perfect crystal, but not any shared ones behind its element's energy."]}}